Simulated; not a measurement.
{"series": "decomposition of an adsorbed fragment, as the site changes (reaction: SiH₂CH₃* → SiH(CH₃)* + H*; crystal: Ge; face: (001)-2×1; cover of the other sites: none; other atom's group: H)", "what_changes": "the site", "about": "These values are gathered from the members' own records, and the series may have further members that aren't given here. A pair of members is compared in the methods that have both. The methods disagree on it if two put it in opposite orders, each by more than any stated margin, and it's otherwise too close to tell if one is within that margin. Signs are counted likewise. A percentage is null where the mean size is within the margin. Agreement between methods doesn't show that they're right.", "quantities": [{"quantity": "the barrier from the lowest earlier minimum on the surface to the saddle, in eV"}, {"quantity": "the largest rise on the whole way from the reactants to the products, any desorption included, in eV"}, {"quantity": "the reaction energy, in eV", "methods_and_checks": ["Plane-wave PAW DFT on slabs in the DFT code, with no zero-point terms. A learned potential proposed the structures, r²SCAN+rVV10 converged them, and any other method is a single point on those. This sort of step missed our check against measurements. Against a barrier that we estimated from the measured lifetime of SiH₃ on Si(001) and an assumed prefactor, with zero-point terms added and the lowest of our mechanisms, r²SCAN+rVV10 was 0.34 eV too low (36% of its size). On the same structures the error was 0.34 eV (37%) in HSE06-D3(BJ), 0.53 eV (56%) in rev-vdW-DF2, 0.40 eV (43%) in RPBE. RPBE has no dispersion term, so can put a state that dispersion binds, as it does a large adsorbed molecule, far too high. The methods' agreement is therefore also counted without it."], "members": [{"member": "at neighbouring atoms of two dimers in one row (Ge–SiH₂CH₃ and Ge–H)", "note": "Its own record lists a doubt.", "r²SCAN+rVV10": -0.09, "HSE06-D3(BJ)": 0.04, "rev-vdW-DF2": 0.33, "RPBE": 0.36}, {"member": "at the two atoms of one dimer (Ge–SiH₂CH₃ and Ge–H)", "note": "Its own record lists a doubt.", "r²SCAN+rVV10": -0.2, "HSE06-D3(BJ)": -0.12, "rev-vdW-DF2": -0.02, "RPBE": -0.06}], "agreement": {"margin": 0.03, "all methods but RPBE": {"on_each_member's_sign": {"agree": 0, "disagree": 1, "too_close_to_tell": 1}, "on_each_pair's_order": {"agree": 1, "disagree": 0}}, "all methods": {"on_each_member's_sign": {"agree": 0, "disagree": 1, "too_close_to_tell": 1}, "on_each_pair's_order": {"agree": 1, "disagree": 0}}, "HSE06-D3(BJ) against r²SCAN+rVV10": {"on_each_member's_sign": {"agree": 1, "disagree": 1}, "on_each_pair's_order": {"agree": 1, "disagree": 0}, "mean_difference": 0.105, "mean_absolute_difference_as_percent_of_the_mean_size": 72.4, "mean_absolute_difference_in_changes_between_members_as_percent_of_their_mean_size": 45.5}, "rev-vdW-DF2 against r²SCAN+rVV10": {"on_each_member's_sign": {"agree": 0, "disagree": 1, "too_close_to_tell": 1}, "on_each_pair's_order": {"agree": 1, "disagree": 0}, "mean_difference": 0.3, "mean_absolute_difference_as_percent_of_the_mean_size": 206.9, "mean_absolute_difference_in_changes_between_members_as_percent_of_their_mean_size": 218.2}, "RPBE against r²SCAN+rVV10": {"on_each_member's_sign": {"agree": 1, "disagree": 1}, "on_each_pair's_order": {"agree": 1, "disagree": 0}, "mean_difference": 0.295, "mean_absolute_difference_as_percent_of_the_mean_size": 203.4, "mean_absolute_difference_in_changes_between_members_as_percent_of_their_mean_size": 281.8}}}]}